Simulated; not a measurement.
{"formula": "RbLaMgBr6", "space_group": "P-31c", "property": "band gap", "method": {"name": "HSE06, without phonons or spin–orbit coupling, but for the values that name the coupling", "program": "dft"}, "notes": ["The change that spin–orbit coupling makes to the gap is from HSE06 made self-consistent with it."], "structure": {"cell": {"a": 7.336, "c": 14.213}, "sites": [["Rb", "2b", 0, 0, 0], ["La", "2c", "1/3", "2/3", 0.25], ["Mg", "2d", "2/3", "1/3", 0.25], ["Br", "12i", 0.0266, 0.3863, 0.6374]], "relaxed_in": "r²SCAN+rVV10", "starting_structure": "a calculated one from the Alexandria database"}, "values": {"band_gap_eV": 5.48, "gap_type": "direct", "valence_top_at": "Γ", "conduction_bottom_at": "Γ", "least_direct_gap_eV": 5.48, "band_gap_with_spin_orbit_eV": 5.34, "least_direct_gap_with_spin_orbit_eV": 5.34}, "ground_state": {"method": "r²SCAN+rVV10", "program": "dft", "energy_above_hull_meV_per_atom": 73, "band_gap_eV": 4.52, "magnetic_order": "none"}, "notes_on_the_results": {"on_the_method": {"known_error": "In our tests on ten ionic halides to which it gave 4 to 6 eV, HSE06 was 1.1 to 2.6 eV narrower than the measured band gap."}}, "run_times": {"this_property": ["HSE06 single point with band energies (18 atoms, 12 k-points, bands at 3 k-points): 16 s on 16 vCPUs (AMD EPYC).", "r²SCAN+SOC single point with band energies (18 atoms, 12 k-points, with a search for the band edges over many further k-points): 15 s on 16 vCPUs (AMD EPYC).", "HSE06+SOC single point (18 atoms, 12 k-points): 79 s on 16 vCPUs (Intel Xeon).", "r²SCAN single point, 2 runs (18 atoms): 12 s (18 k-points) and 19 s (75 k-points) on 4 vCPUs (Intel Xeon).", "r²SCAN single point with band energies (18 atoms, 18 k-points, bands at 28 k-points): 8 s on 16 vCPUs (Intel Xeon).", "r²SCAN single point with band energies (18 atoms, 18 k-points, bands at 16 k-points): 25 s on 4 vCPUs (Intel Xeon).", "Together these used 35 vCPU-minutes."]}}